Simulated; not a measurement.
{"formula": "Sc8MgZr2", "space_group": "C2/m", "property": "Bader charges", "method": {"name": "r²SCAN, with Bader's analysis of the density", "program": "our DFT code", "known_error": "In our tests on over 100 crystals, our DFT code's and VASP's mean charges of an element differed by 0.01 e in the median, and by about 0.3 e at most, in perchlorates, where our DFT code's match a calculation with all the electrons."}, "notes": ["Sites are numbered by element in the order of the structure's list, and are given only where an element's atoms differ by 0.05 e or more.", "A Bader charge is not an oxidation state: in a salt it's usually smaller, and in an alloy it also counts how the atoms share the space.", "Our own script averages the atoms' charges, and gives any maximum of the density on a bond between two like atoms of a non-metal or metalloid to those atoms.", "Electrons between the atoms, as in an electride, count as an atom's unless the density has a maximum there.", "The remaining notes are on the crystal's structure and ground state.", "r²SCAN can give a metal moments that are too large, or that the real one lacks, and can choose the wrong order."], "caution": "The crystal's structure or ground state is in some doubt; see the notes after the results.", "structure": {"cell": {"a": 16.822, "b": 4.525, "c": 7.339, "beta": 105.39}, "sites": [["Sc", "4i", 0.0957, 0, 0.4539], ["Sc", "4i", 0.1842, 0, 0.9098], ["Sc", "4i", 0.3581, 0, 0.8098], ["Sc", "4i", 0.4535, 0, 0.2801], ["Mg", "2a", 0, 0, 0], ["Zr", "4i", 0.2757, 0, 0.371]], "relaxed_in": "r²SCAN", "starting_structure": "a calculated one from the Alexandria database"}, "values": {"mean_charges_e": {"Sc": 0.68, "Mg": -0.92, "Zr": -2.25}, "charges_of_unlike_sites_e": {"Sc1": 0.72, "Sc2": 0.82, "Sc3": 0.76, "Sc4": 0.42}, "mean_basin_volumes_Å3": {"Sc": 19.3, "Mg": 30.6, "Zr": 42.4}}, "ground_state": {"method": "r²SCAN", "program": "our DFT code", "energy_above_hull_meV_per_atom": 58, "magnetic_order": "antiferromagnetic"}, "notes_on_the_results": {"notes": ["The remaining notes are on the crystal's structure and ground state.", "In its magnetic order, a distortion shifts atoms by up to 0.01 Å, which is averaged out in the structure that is given."]}, "run_times": {"this_property": ["Our DFT code, r²SCAN single point with Bader charges (22 atoms, 192 k-points, spin-polarised): 11 min on 16 vCPUs (AMD EPYC)."]}}